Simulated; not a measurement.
{"step": "CH3C(CH3)NC* → CH3C(CH2)NC* + H*", "face": "NiSi(111)", "about": "Part of a network of reactions for the thermal atomic layer deposition of NiSi on itself. The slab was cut from the crystal at rev-vdW-DF2's lattice (a = 5.156, b = 3.364, c = 5.600 Å), and is 8.2 Å thick, with its lowest 57% of atoms held and Ni and Si outermost. In rev-vdW-DF2 it had the lowest surface energy, by only 1 to 3%, of 39 endings of 9 low-index faces that aren't polar, each in its smallest cell, at chemical potentials midway between those of the film's equilibria with its two neighbouring solids. In rev-vdW-DF2's tests of this slab with Cl, CO and an adatom, a finer k-mesh than the energies' moved an energy of adsorption by up to 0.01 eV (0.8%), a wider cell (where the site was the same) by 0.009 eV (0.7%), and more held layers by 0.03 eV (2.3%), where the percentages are of those energies' mean size.", "method": "Plane-wave PAW DFT in our DFT code. rev-vdW-DF2 made the structures and vibrations, from starts that learned potentials proposed, and r²SCAN+rVV10, optB88-vdW and RPBE are single points on those structures. optB88-vdW is close kin to rev-vdW-DF2, so their agreement shows little, and RPBE has no dispersion, so it binds large fragments too weakly. A star marks what is adsorbed. Each fragment is alone in its cell on a clean face, where a film that grows is crowded and rough. Energies are electronic, with no zero-point energy unless they say so. The slab is Ni42Si48, with its lowest 51 atoms held, in a cell of 1.16 nm² by 25 Å, with a dipole correction. Its k-mesh is 2×2 shifted for structures and 3×3 shifted for energies, which are extrapolated from a Gaussian smearing of 0.2 eV. Each energy had a search for lower electronic states. rev-vdW-DF2's also tested for a magnet, and the other methods have spin only where it found one. Wavenumbers are with the slab held still, so by the reduced mass the stretch of a bond to one of its atoms is too low, by up to about half where that atom is much the lighter. Reactants and products are each at their lowest found, and apart, from runs that aren't among those timed here. Atoms count as bonded within 1.22 times the sum of their covalent radii plus 0.1 Å, and hollows of different stacking aren't told apart.", "search": "The learned potential PET-MAD began 18 scans and 40 guesses with the bonds half made, and refined the lowest, which it also tried at 24 other places. Another learned potential climbed from 32 copies of the lowest tops. DFT tried 2 of the lowest paths, and a lower one may exist. Moves between sites and conformers are taken to be faster than the step. One calculator jumped between all these structures, which is the likely cause of any warning on its trajectory's energy.", "known_errors": ["Against 15 barriers of small molecules on Ru, Rh, Ir and NiAl, derived from measurements (three are those of functionals that match molecular beams, one of them RPBE), the mean absolute error was 0.41 eV (46% of the mean size) in rev-vdW-DF2, 0.50 (55%) in r²SCAN+rVV10, 0.35 (39%) in optB88-vdW and 0.16 (18%) in RPBE. On average rev-vdW-DF2 put the 7 from the gas 0.56 eV (77%) too low, the 5 splittings on the surface 0.29 eV (31%) too low and the 3 recombinations 0.28 eV (22%) too high. In rev-vdW-DF2, 29 differences between them of over 0.2 eV (0.87 on average) were 58% off, and 86% had the right sign. So rev-vdW-DF2 missed our pass mark (0.2 eV and 25%, with differences under 50% off and 85% right in sign). RPBE met it. Trends between faces are barely tested. No measured case had a halogen, a precursor or a large ligand, or was on Mo or a silicide.", "A random 162 steps were searched again on PET-MAD alone, about three times as hard and from another seed. In rev-vdW-DF2 its top was over 0.1 eV lower (about 14% of a typical barrier) in 24, and that much higher in 11. Only 10 of the lower ones were converged saddles that lead to the products, and those were at most 0.5 eV lower.", "As a test of the program alone, VASP made r²SCAN+rVV10 single points on the same structures for 1099 steps of smaller fragments without spin. Its barriers differed from our DFT code's by a mean 0.004 eV (0.6% of their mean size), and by at most 0.03."], "outcome": "The top is a saddle that was converged on DFT's forces, with a negative curvature along its mode. DFT relaxations from its two sides gave the structures before and after it. Those could stop at 0.05 eV/Å, so either may be a shelf and no true minimum.", "top_above_the_reactants_eV": {"rev-vdW-DF2": 1.49, "r²SCAN+rVV10": 1.54, "optB88-vdW": 1.46, "RPBE": 1.61, "range": "0.15 eV, 10% of their mean size (0.08 eV without RPBE)"}, "reaction_energy_eV": {"rev-vdW-DF2": -0.27, "r²SCAN+rVV10": -0.48, "optB88-vdW": -0.21, "RPBE": -0.04, "range": "0.44 eV, 176% of their mean size (0.27 eV without RPBE)", "signs": "agree"}, "rates": {"about": "By transition-state theory, at kT/h over the highest in free energy of the top and the two sides, with no tunnelling, diffusion or count of equivalent paths. Where two fragments meet, a constant is per site, and is to be multiplied by both coverages. The adsorbate's atoms vibrate harmonically on a rigid slab, with imaginary modes and those under 50 cm⁻¹ raised to that, which understates the entropy of what is loosely bound.", "°C": [200, 300, 400], "forward": {"rev-vdW-DF2_zero_point_change_to_the_top_eV": -0.17, "rev-vdW-DF2_prefactor_over_the_top_at_300_°C_per_s": "1.3e+12", "log10_rate_constant_per_s": {"rev-vdW-DF2": [-1.9, 0.5, 2.3], "r²SCAN+rVV10": [-2.6, 0.0, 1.9], "optB88-vdW": [-1.7, 0.8, 2.5], "RPBE": [-3.2, -0.5, 1.4], "range": [1.5, 1.3, 1.1], "range_without_RPBE": [0.9, 0.8, 0.6]}}, "backward": {"rev-vdW-DF2_zero_point_change_to_the_top_eV": -0.07, "rev-vdW-DF2_prefactor_over_the_top_at_300_°C_per_s": "4.2e+13", "log10_rate_constant_per_s": {"rev-vdW-DF2": [-4.4, -1.2, 1.0], "r²SCAN+rVV10": [-7.2, -3.5, -0.9], "optB88-vdW": [-3.5, -0.4, 1.7], "RPBE": [-3.2, -0.2, 1.9], "range": [4.0, 3.3, 2.8], "range_without_RPBE": [3.7, 3.1, 2.6]}}}, "in_rev-vdW-DF2": {"apart": {"CH3C(CH3)NC*": "C to 1 Ni and 2 Si; N to 1 Si", "CH3C(CH2)NC*": "C to 1 Ni and 1 Si; N to 1 Si; C to 1 Si (×2)", "H*": "H to 1 Si"}, "along_the_path": {"before": {"eV_against_the_top_on_the_structures_mesh": -1.09, "parting_C8–H11_Å": 1.1, "bonded": "C to 1 Ni and 2 Si; N to 1 Si"}, "top": {"eV_against_the_top_on_the_structures_mesh": 0.0, "parting_C8–H11_Å": 1.7, "bonded": "C to 1 Ni and 2 Si; N to 1 Si; H to 1 Si"}, "after": {"eV_against_the_top_on_the_structures_mesh": -0.41, "parting_C8–H11_Å": 3.46, "bonded": "C to 1 Ni and 2 Si; N to 1 Si; H to 1 Si"}}, "at_the_top": {"bonds_to_the_slab_Å": {"C1–Si(s)": [1.83, 1.89], "C1–Ni(s)": [2.26], "N2–Si(s)": [1.8], "H11–Si(s)": [1.65]}, "own_bonds_Å": {"C1–N2": 1.44, "N2–C3": 1.37, "C3–C4": 1.5, "C3–C8": 1.39}, "bader_charge_e": -2.37, "bader_charges_e": {"C1": -1.16, "N2": -1.42, "C3": 0.44, "C4": 0.01, "C8": -0.07}, "work_function_eV": {"clean": 4.92, "with_it": 4.33}, "d_band_centre_of_the_bonded_atoms_when_clean_eV": -2.21, "largest_move_of_a_slab_atom_Å": 0.38, "wavenumbers_cm-1": "858i 102 122 168 213 263 272 321 380 468 504 674 687 721 749 862 931 990 1000 1016 1116 1189 1332 1356 1365 1416 1426 1502 2895 2973 3032 3040 3133", "structure_Å": "C1 0.00 0.00 0.53; N2 0.92 0.86 1.23; C3 0.61 1.71 2.26; C4 -0.73 1.58 2.92; H5 -1.53 1.98 2.28; H6 -0.97 0.52 3.09; H7 -0.74 2.12 3.87; C8 1.53 2.68 2.62; H9 2.58 2.56 2.34; H10 1.35 3.26 3.53; H11 1.53 3.99 1.55; Ni(s) 0.55 0.31 -1.64; Si(s) -1.53 0.60 -0.28; Si(s) 0.59 -1.63 -0.21; Si(s) 2.03 1.19 -0.14; Si(s) 1.98 4.52 0.05"}}, "notes_on_the_results": {"doubts": ["CH3C(CH2)NC* moves an atom of the slab by 1.05 Å, so it doesn't simply lie on the face as that was cut."]}, "run_times": ["a search for a fragment's poses with the learned potential PET-MAD (101 atoms): 793 s on 16 vCPUs (AMD EPYC).", "a search for a step's saddles with the learned potential PET-MAD (101 atoms): 1,311 s on 16 vCPUs (AMD EPYC).", "rev-vdW-DF2 search for a saddle and its ends in our DFT code, with the learned potential PET-MAD choosing the steps (101 atoms): 570 s on 16 vCPUs (AMD EPYC).", "rev-vdW-DF2 relaxation of a slab in our DFT code (90 atoms): 40 s on 16 vCPUs (AMD EPYC).", "rev-vdW-DF2 single point on a slab in our DFT code, with a search for lower electronic states, 3 runs (90 to 101 atoms): 27 to 671 s each on 16 vCPUs (AMD EPYC, Intel Xeon).", "r²SCAN+rVV10 single point on a slab in our DFT code, with a search for lower electronic states, 2 runs (90 to 101 atoms): 126 to 133 s each on 16 vCPUs (AMD EPYC).", "optB88-vdW single point on a slab in our DFT code, with a search for lower electronic states, 2 runs (90 to 101 atoms): 44 to 49 s each on 16 vCPUs (AMD EPYC).", "RPBE single point on a slab in our DFT code, with a search for lower electronic states, 2 runs (90 to 101 atoms): 29 to 126 s each on 16 vCPUs (AMD EPYC, Intel Xeon).", "searches for saddles and their ends with a learned potential, and not DFT (101 atoms): 20 s on one shared H100.", "rev-vdW-DF2 force constants of an adsorbate by finite differences in our DFT code, 2 runs (101 atoms): 725 to 1,638 s each on 16 vCPUs (AMD EPYC, Intel Xeon)."]}